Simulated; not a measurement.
{"formula": "Cu", "space_group": "Fm-3m", "property": "relaxed structure and ground state", "method": {"name": "MS2", "program": "VASP 6.6.1", "in_general": "The crystal is relaxed with density functional theory in VASP, a plane-wave PAW code, using MS2, a meta-GGA functional, with spin. DFT starts from a learned potential's guess (PET-MAD or PET-OMat) where that lies near the starting structure, and from the starting structure too where the guess goes far. A few collinear magnetic orders are tried wherever a moment survives, and the relaxation keeps the starting symmetry unless such an order lowers it. All this is at 0 K, for perfectly ordered crystals, without zero-point energy, spin–orbit coupling, a Hubbard U or long-range dispersion forces. VASP gives the energies, forces and stresses, and our own optimiser moves the atoms and the cell, with the stress corrected for the finite cutoff. In our tests, runs on one structure settled in states up to 0.17 eV per atom apart, and volumes were up to 8% too small."}, "values": {"volume_Å3_per_atom": 11.28, "density_g_per_cm3": 9.35, "formation_energy_eV_per_atom": 0.0, "band_gap_eV": 0.0, "magnetic_order": "none"}, "structure": {"cell": {"a": 3.56}, "sites": [["Cu", "4a", 0, 0, 0]], "relaxed_in": "MS2", "starting_structure": "a measured one from the Crystallography Open Database", "before_relaxation": {"space_group": "Fm-3m", "cell": {"a": 3.613}, "sites": [["Cu", "4a", 0, 0, 0]]}}, "measured": ["Measured at 293 K: a = 3.613 Å (Suh et al., Journal of Materials Science, 1988; COD 9013014). The relaxed volume is 4.3% smaller."], "notes_on_the_results": {"notes": ["Relaxed Cu: space group Fm-3m, 1 atom in the primitive cell, 11.28 Å³ per atom, 9.35 g/cm³", "Neighbours: Cu has 12 Cu at 2.52 Å [cuboctahedron].", "Formation energy: 0.000 eV per atom, from fcc Cu (space group Fm-3m).", "Magnetism: no moments. No lower state came from starting with parallel spins.", "Band gap (MS2): none, so it is a metal. The density of states at the Fermi level, averaged over about 0.1 eV, is 0.30 per eV per atom."]}, "run_times": {"this_calculation": ["VASP, MS2 single point, 3 runs (1 atom, light settings): from 19 s (15×15×15 k-mesh) to 29 s (15×15×15 k-mesh, spin-polarised) on 4 vCPUs, summing to 68 s.", "The learned potential PET-OMat, finite-difference Hessian to precondition DFT's relaxation, 2 runs (1 atom): 7 to 13 s each on 4 vCPUs.", "VASP, MS2 relaxation, 2 runs (1 atom, 3 steps): 68 s (16×16×16 k-mesh) and 84 s (21×21×21 k-mesh) on 4 vCPUs.", "VASP, MS2 single point with band energies (1 atom, 16×16×16 k-mesh, bands at 298 k-points): 52 s on 4 vCPUs (AMD EPYC).", "Together these used 19 vCPU-minutes."]}}